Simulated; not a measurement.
{"formula": "Na3ZnIn3Cl8", "space_group": "R-3m", "property": "refractive index and optical absorption", "method": {"name": "r²SCAN+rVV10 by independent particles, moved to HSE06's gap, without excitons, local fields, phonons or spin–orbit coupling", "program": "dft", "known_error": "In our tests on 54 crystals with direct gaps over 1.2 eV, it missed the refractive index measured below the gap by 3% on average, while Abbe numbers were about a quarter too high, and absorption near the edge was often only half the measured."}, "notes": ["The onsets share the error of HSE06's gap. In our tests on 31 oxides and halides of Zn, Cd, Ga, In, Ge, Sn or Sb, HSE06's gap was nearly always narrower than the measured one, by 0.55 eV on average.", "Coordinates of k are in the reciprocal axes of the conventional cell.", "The remaining notes are on the crystal's structure and ground state.", "The gap of a halide in r²SCAN+rVV10 is typically 25 to 35% too narrow, by our tests."], "values": {"refractive_index_at_long_wavelengths": 1.93, "electronic_permittivity": 3.71, "refractive_index_at_589_nm": 2.01, "refractive_index_at_589_nm_by_polarisation": {"across c": 2.0, "along c": 2.02}, "birefringence_at_long_wavelengths": 0.04, "birefringence_at_589_nm": 0.018, "abbe_number": 14, "onset_of_direct_absorption_at_1_per_μm_eV": 3.56, "onset_above_band_gap_eV": 0.5, "onset_of_direct_absorption_at_10_per_μm_eV": 3.65, "direct_absorption_at_589_nm_per_μm": 0, "efficiency_of_an_ideal_solar_cell_0.5_μm_thick_by_direct_absorption_percent": 0.9}, "structure": {"cell": {"a": 7.88, "c": 22.261}, "sites": [["Na", "9d", 0.5, 0, 0.5], ["Zn", "3b", 0, 0, 0.5], ["In", "9e", 0.5, 0, 0], ["Cl", "6c", 0, 0, 0.2359], ["Cl", "18h", 0.15, 0.85, 0.5639]], "relaxed_in": "r²SCAN+rVV10", "starting_structure": "a calculated one from the Alexandria database"}, "ground_state": {"method": "r²SCAN+rVV10", "program": "dft", "energy_above_hull_meV_per_atom": 67, "magnetic_order": "none"}, "notes_on_the_results": {"notes": ["Every transition is moved up by 0.53 eV, which makes the least direct gap 3.45 eV, as in HSE06. The band gap in HSE06 is 3.06 eV, and without phonons nothing is absorbed between the two.", "The transition across r²SCAN+rVV10's least direct gap, at the zone-boundary point k = (0, 0, 1.5), is forbidden or nearly so: its Kane energy 2|p|²/m is under 0.01 eV. The first transition at that point whose mean Kane energy is 1 eV or more lies 0.12 eV higher.", "Some polarisation reaches 1 per μm at 3.55 eV, and at 4.04 eV all of them do, a spread of 0.49 eV. By axis, it is first reached at 3.55 eV across c and 4.04 eV along c.", "Up to 10 eV, the mean ε₂, smoothed by 0.1 eV, has peaks of 2.8 at 4.2 eV, 6.2 at 6.3 eV and 3.6 at 8.5 eV.", "Sunlight (AM1.5G) offers 1.6 mA/cm² above the band gap of 3.06 eV, of which a film 500 nm thick on a mirror, with no reflection at its front, absorbs 0.4 by direct transitions. With only the radiative loss of a perfect absorber with that gap, a film's efficiency would be 0.9%. With so indirect a gap a real film also absorbs with a phonon's help, as silicon does, and could be far more efficient."]}, "run_times": {"this_property": ["HSE06 single point with band energies (15 atoms, 25 k-points, bands at 4 k-points): 52 s on 16 vCPUs (Intel Xeon).", "r²SCAN+rVV10 single point with independent-particle optics (15 atoms, 50 k-points, 139 bands, k·p interpolation between the k-points): 66 s on 4 vCPUs (Intel Xeon).", "r²SCAN+rVV10 single point with independent-particle optics (15 atoms, 50 k-points, 1 k-point for the optics, 32 empty bands): 37 s on 4 vCPUs (Intel Xeon).", "Together these used 21 vCPU-minutes."]}}